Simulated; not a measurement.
{"formula": "Ba5Gd8Zn4O21", "space_group": "I4/m", "property": "Raman spectrum", "method": {"name": "harmonic modes at Γ, from force constants by displacements in r²SCAN, and Raman tensors by perturbation theory in PBEsol, with Placzek's formula for a powder's areas at 532 nm and 300 K, off resonance", "program": "The DFT code, with our own scripts for the modes, their symmetries and their areas", "known_error": "In our tests on 11 magnets with a gap, ten of them with a U, half of 62 measured Raman lines were met within 1.2%, and nine in ten within 3.8%."}, "notes": ["Strongest means of largest area. Widths aren't calculated, and a narrow line may stand taller.", "At third order the DFT code takes a magnet only in a GGA without a U, whose gap is usually far too narrow, and the response may then be several times too large. So the lines' areas, the permittivity and any longitudinal frequency are unsettled, and nothing that rests on them counts as a value.", "Only a few kinds of bond are examined in naming a mode's motion, so it may also stretch others.", "The magnetic order has less symmetry than the atoms, and the modes are averaged over its domains, so any splitting that it causes is left out.", "Scattering by magnons is left out.", "The remaining notes are on the crystal's structure and ground state.", "The gap in r²SCAN is typically 20 to 30% too narrow, by our tests.", "r²SCAN can choose the wrong magnetic order, or give one to a crystal that really has none."], "caution": "Some of these results are doubtful; see the notes after them.", "values": {"lines_allowed_by_symmetry": 43, "strongest_line_cm-1": null, "strongest_line_percent_of_area": null, "strongest_line_efficiency_1e-9_per_cm_per_sr": null, "total_efficiency_1e-9_per_cm_per_sr": null, "lines": [{"frequency_cm-1": 65, "symmetry": "Ag", "area_percent_of_strongest": null, "kinetic_energy_and_motion": "Ba 79%, Gd 16%"}, {"frequency_cm-1": 73, "symmetry": "Eg", "area_percent_of_strongest": null, "kinetic_energy_and_motion": "Ba 57%, Gd 23%"}, {"frequency_cm-1": 82, "symmetry": "Bg", "area_percent_of_strongest": null, "kinetic_energy_and_motion": "Ba 73%, Gd 21%"}, {"frequency_cm-1": 87, "symmetry": "Bg", "area_percent_of_strongest": null, "kinetic_energy_and_motion": "Ba 61%, Gd 20%"}, {"frequency_cm-1": 98, "symmetry": "Ag", "area_percent_of_strongest": null, "kinetic_energy_and_motion": "Gd 76%, Ba 17%"}, {"frequency_cm-1": 99, "symmetry": "Eg", "area_percent_of_strongest": null, "kinetic_energy_and_motion": "Gd 48%, Ba 37%"}, {"frequency_cm-1": 118, "symmetry": "Bg", "area_percent_of_strongest": null, "kinetic_energy_and_motion": "Gd 70%, Ba 26%"}, {"frequency_cm-1": 121, "symmetry": "Ag", "area_percent_of_strongest": null, "kinetic_energy_and_motion": "Gd 87%"}, {"frequency_cm-1": 129, "symmetry": "Ag", "area_percent_of_strongest": null, "kinetic_energy_and_motion": "Gd 55%, Zn 29%, Ba 15%"}, {"frequency_cm-1": 133, "symmetry": "Eg", "area_percent_of_strongest": null, "kinetic_energy_and_motion": "O 40%, Zn 29%, Gd 28%"}, {"frequency_cm-1": 134, "symmetry": "Ag", "area_percent_of_strongest": null, "kinetic_energy_and_motion": "Ba 78%, Gd 18%"}, {"frequency_cm-1": 135, "symmetry": "Bg", "area_percent_of_strongest": null, "kinetic_energy_and_motion": "Gd 87%"}, {"frequency_cm-1": 150, "symmetry": "Bg", "area_percent_of_strongest": null, "kinetic_energy_and_motion": "Gd 43%, Zn 34%"}, {"frequency_cm-1": 153, "symmetry": "Eg", "area_percent_of_strongest": null, "kinetic_energy_and_motion": "O 63%, Gd 30%"}, {"frequency_cm-1": 161, "symmetry": "Bg", "area_percent_of_strongest": null, "kinetic_energy_and_motion": "Gd 50%, Zn 30%"}, {"frequency_cm-1": 163, "symmetry": "Ag", "area_percent_of_strongest": null, "kinetic_energy_and_motion": "Zn 62%, Gd 24%; shifts ZnO₅ groups"}, {"frequency_cm-1": 183, "symmetry": "Eg", "area_percent_of_strongest": null, "kinetic_energy_and_motion": "O 51%, Gd 35%"}, {"frequency_cm-1": 187, "symmetry": "Bg", "area_percent_of_strongest": null, "kinetic_energy_and_motion": "Gd 67%, Zn 27%"}, {"frequency_cm-1": 188, "symmetry": "Ag", "area_percent_of_strongest": null, "kinetic_energy_and_motion": "Gd 73%, Zn 19%"}, {"frequency_cm-1": 210, "symmetry": "Bg", "area_percent_of_strongest": null, "kinetic_energy_and_motion": "Zn 52%, O 31%, Gd 15%"}, {"frequency_cm-1": 222, "symmetry": "Eg", "area_percent_of_strongest": null, "kinetic_energy_and_motion": "O 44%, Zn 27%, Gd 27%"}, {"frequency_cm-1": 236, "symmetry": "Bg", "area_percent_of_strongest": null, "kinetic_energy_and_motion": "O 71%, Zn 16%; turns ZnO₅ groups"}, {"frequency_cm-1": 238, "symmetry": "Ag", "area_percent_of_strongest": null, "kinetic_energy_and_motion": "Zn 49%, Gd 39%"}, {"frequency_cm-1": 278, "symmetry": "Eg", "area_percent_of_strongest": null, "kinetic_energy_and_motion": "O 91%; stretches Gd–O"}, {"frequency_cm-1": 282, "symmetry": "Ag", "area_percent_of_strongest": null, "kinetic_energy_and_motion": "O 93%; stretches Gd–O"}, {"frequency_cm-1": 287, "symmetry": "Bg", "area_percent_of_strongest": null, "kinetic_energy_and_motion": "O 82%; bends ZnO₅ groups"}, {"frequency_cm-1": 289, "symmetry": "Eg", "area_percent_of_strongest": null, "kinetic_energy_and_motion": "O 94%; stretches Gd–O"}, {"frequency_cm-1": 306, "symmetry": "Ag", "area_percent_of_strongest": null, "kinetic_energy_and_motion": "O 97%; bends ZnO₅ groups"}, {"frequency_cm-1": 320, "symmetry": "Ag", "area_percent_of_strongest": null, "kinetic_energy_and_motion": "O 96%; stretches Gd–O"}, {"frequency_cm-1": 334, "symmetry": "Bg", "area_percent_of_strongest": null, "kinetic_energy_and_motion": "O 96%; bends ZnO₅ groups"}, {"frequency_cm-1": 339, "symmetry": "Eg", "area_percent_of_strongest": null, "kinetic_energy_and_motion": "O 99%; stretches Gd–O"}, {"frequency_cm-1": 346, "symmetry": "Eg", "area_percent_of_strongest": null, "kinetic_energy_and_motion": "O 99%; stretches Gd–O"}, {"frequency_cm-1": 396, "symmetry": "Ag", "area_percent_of_strongest": null, "kinetic_energy_and_motion": "O 94%; bends ZnO₅ groups"}, {"frequency_cm-1": 440, "symmetry": "Bg", "area_percent_of_strongest": null, "kinetic_energy_and_motion": "O 98%; bends ZnO₅ groups"}, {"frequency_cm-1": 448, "symmetry": "Ag", "area_percent_of_strongest": null, "kinetic_energy_and_motion": "O 98%; bends ZnO₅ groups"}, {"frequency_cm-1": 455, "symmetry": "Eg", "area_percent_of_strongest": null, "kinetic_energy_and_motion": "O 99%; stretches Zn–O antisymmetrically"}, {"frequency_cm-1": 457, "symmetry": "Bg", "area_percent_of_strongest": null, "kinetic_energy_and_motion": "O 95%; stretches Zn–O antisymmetrically"}, {"frequency_cm-1": 481, "symmetry": "Bg", "area_percent_of_strongest": null, "kinetic_energy_and_motion": "O 98%; bends ZnO₅ groups"}, {"frequency_cm-1": 483, "symmetry": "Ag", "area_percent_of_strongest": null, "kinetic_energy_and_motion": "O 89%; stretches Zn–O antisymmetrically"}, {"frequency_cm-1": 524, "symmetry": "Bg", "area_percent_of_strongest": null, "kinetic_energy_and_motion": "O 93%; stretches Zn–O antisymmetrically"}, {"frequency_cm-1": 551, "symmetry": "Ag", "area_percent_of_strongest": null, "kinetic_energy_and_motion": "O 98%; stretches Zn–O"}, {"frequency_cm-1": 561, "symmetry": "Ag", "area_percent_of_strongest": null, "kinetic_energy_and_motion": "O 99%; stretches Zn–O symmetrically"}, {"frequency_cm-1": 579, "symmetry": "Bg", "area_percent_of_strongest": null, "kinetic_energy_and_motion": "O 98%; stretches Zn–O symmetrically"}], "optical_modes_by_where_symmetry_allows_them": {"Raman": "16Ag + 16Bg + 11Eg", "infrared": "12Au + 17Eu", "neither Raman nor infrared": "11Bu"}, "mean_electronic_permittivity_in_PBEsol": null}, "structure": {"cell": {"a": 13.901, "c": 5.763}, "sites": [["Ba", "2a", 0, 0, 0], ["Ba", "8h", 0.1383, 0.4663, 0], ["Gd", "8h", 0.167, 0.7525, 0], ["Gd", "8h", 0.3566, 0.5886, 0], ["Zn", "8h", 0.041, 0.2525, 0], ["O", "2b", 0, 0, 0.5], ["O", "8h", 0.0342, 0.6268, 0], ["O", "16i", 0.0465, 0.8214, 0.2474], ["O", "16i", 0.1467, 0.2599, 0.2446]], "relaxed_in": "r²SCAN", "starting_structure": "a measured one from the Crystallography Open Database"}, "ground_state": {"method": "r²SCAN", "program": "dft", "energy_above_hull_meV_per_atom": 0, "magnetic_order": "antiferromagnetic", "kind_of_order_is_decided_in_this_method": false}, "notes_on_the_results": {"notes": ["By the unsettled areas, the line of largest area, at 346 cm⁻¹ and of symmetry Eg, has an efficiency of 50.0 × 10⁻⁹ per cm and steradian, and 15% of the area of all the lines. Together, they have 332 × 10⁻⁹ per cm and steradian.", "For the three strongest lines by the unsettled areas, the sites with at least 15% of the kinetic energy are: O4 (49%) and O3 (48%) in the Eg line at 346 cm⁻¹; O3 (58%) and O4 (30%) in the Bg line at 440 cm⁻¹; O2 (54%) and O4 (32%) in the Bg line at 457 cm⁻¹. An element's sites are numbered in the structure's order.", "With a least direct gap of only 2.90 eV in PBEsol, the Raman strengths are rough, and in our test a gap of 1.2 eV gave ZnO the wrong strongest line. They grow fast as a gap narrows, so any error in the gap shows in them, and a laser of 2.33 eV that is near the real gap, or above it, gives other strengths, by resonance.", "A separate calculation of its harmonic spectrum, by frozen waves, found no imaginary mode at its own wavevectors.", "The remaining notes are on the crystal's structure and ground state.", "The magnetic order is undecided, since the lowest states are too close to rank with confidence."]}, "run_times": {"this_property": ["r²SCAN finite-difference Γ-point phonons with their ground state (38 atoms, 24 k-points, spin-polarised): 2.1 h on 16 vCPUs (Intel Xeon).", "PBEsol single point, 3 runs (38 atoms, spin-polarised): from 24 s (24 k-points) to 49 s (81 k-points) on 16 vCPUs (Intel Xeon), summing to 1.7 min.", "PBEsol DFPT Raman tensors and χ⁽²⁾ with their ground state (38 atoms, 24 k-points, 24-point k-mesh for the field's response in a reduced basis, spin-polarised): 74 min on 32 vCPUs (Intel Xeon).", "PBEsol single point with band energies, 2 runs (38 atoms, 81 k-points, spin-polarised): 69 s (bands at 16 k-points) and 97 s (bands at 65 k-points) on 16 vCPUs.", "Together these used 73 vCPU-hours."]}}